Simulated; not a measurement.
{"formula": "KIrV2O8", "space_group": "C2/m", "property": "relaxed structure and formation energy", "method": {"name": "r²SCAN", "program": "our DFT code", "known_error": "On oxides and halides in our tests, it missed measured formation enthalpies by 0.07 eV per atom and volumes by 1% on average. Its competing phases and elements may have used any of our builds. Put on one zero, their energies agreed within 0.13 meV per atom in nine of ten, but about one magnetic run in fifty ended in another state."}, "notes": ["A learned potential took the relaxation's first steps, and DFT finished it. No distortion of lower symmetry was looked for, except any that an order of spins or orbitals brings, so the crystal may be unstable against one.", "The values with spin–orbit coupling rest on a further run, with no atom moved and the spins started along c. All the others leave it out. In our tests on six compounds, our DFT code and VASP differed by 0.01 eV per atom on average in the coupling's effect on the formation energy.", "The hull is built from a list of measured and predicted phases of these elements, in the same method. Most of those were relaxed by a learned potential and then loosely by DFT, which in a few left the potential's cell as it was.", "In our tests the cohesive energies of 22 transition metals missed by 0.4 eV per atom on average, and a compound carries its elements' errors in proportion.", "The states at the Fermi level are averaged over about 0.1 eV.", "A label such as O1 counts that element's sites, in the structure's order.", "The formation energy is relative to bcc K, fcc Ir, bcc V and O₂ molecules.", "Our list of phases has no other structure of this formula, so none was compared.", "Without a U, r²SCAN can turn an insulating oxide or halide with moments into a metal.", "The magnetic orders were compared without spin–orbit coupling, which is strong on Ir, and can change which is lowest.", "r²SCAN can give a metal moments that are too large, or that the real one lacks, and can choose the wrong order."], "caution": "Some of these results are doubtful; see the notes after them.", "values": {"formation_energy_eV_per_atom": -1.988, "energy_above_hull_meV_per_atom": 47, "cohesive_energy_eV_per_atom": 5.33, "band_gap_eV": 0.0, "states_at_fermi_level_per_eV_per_atom": 0.15, "unenhanced_sommerfeld_coefficient_mJ_per_K2_per_mol_of_atoms": 0.36, "density_g_per_cm3": 4.08, "volume_Å3_per_atom": 15.65, "magnetic_order": "ferromagnetic", "kind_of_order_is_decided_in_this_method": false, "net_moment_μB_per_formula_unit": 2.0, "formation_energy_with_spin_orbit_eV_per_atom": -2.0, "band_gap_with_spin_orbit_eV": 0.0, "states_at_fermi_level_with_spin_orbit_per_eV_per_atom": 0.18, "dimensions_of_bonding": 3, "is_polar": false, "nearest_neighbours_Å": {"V–O": 1.61, "Ir–O": 1.92, "K–O": 2.81}, "neighbours": {"K": "10 O (4 at 2.81, 2 at 2.89 and 4 at 3.31 Å)", "Ir": "6 O (4 at 1.92 and 2 at 1.94 Å) [IrO₆ octahedron]", "V": "4 O (1 at 1.61, 1 at 1.71 and 2 at 1.77 Å) [VO₄ tetrahedron]", "O1": "1 V at 1.71 Å and 1 Ir at 1.94 Å (V–O–Ir 147°)", "O2": "1 V at 1.61 Å and 3 K (1 at 2.89 and 2 at 3.31 Å)", "O3": "1 V at 1.77 Å, 1 Ir at 1.92 Å (V–O–Ir 138°) and 1 K at 2.81 Å"}, "shortest_distances_of_other_pairs_Å": {"Ir–V": 3.45, "K–V": 3.74, "K–Ir": 3.83, "V–V": 4.0}, "lowest_mixture_of_other_formulas": [{"formula": "K3V5O14", "space_group": "P31m", "share_of_atoms": 0.458, "formation_energy_eV_per_atom": -2.544, "structure_is_from": "the Materials Project"}, {"formula": "IrO2", "space_group": "P4_2/mnm", "share_of_atoms": 0.25, "formation_energy_eV_per_atom": -0.949, "structure_is_from": "the Materials Project"}, {"formula": "KV3O8", "space_group": "P2_1/m", "share_of_atoms": 0.25, "formation_energy_eV_per_atom": -2.523, "structure_is_from": "the Materials Project"}, {"formula": "O2", "space_group": "C2/m", "share_of_atoms": 0.042, "formation_energy_eV_per_atom": -0.028, "structure_is_from": "the Materials Project"}], "energy_above_that_mixture_meV_per_atom": 47}, "structure": {"cell": {"a": 8.755, "b": 5.616, "c": 7.655, "beta": 93.62}, "sites": [["K", "2a", 0, 0, 0], ["Ir", "2c", 0, 0, 0.5], ["V", "4i", 0.369, 0, 0.7045], ["O", "4i", 0.2195, 0, 0.5494], ["O", "4i", 0.3128, 0, 0.9011], ["O", "8j", 0.0214, 0.2387, 0.3231]], "relaxed_in": "r²SCAN", "before_relaxation": {"source": "a calculated one from the Alexandria database", "space_group": "C2/m", "cell": {"a": 9.007, "b": 5.695, "c": 7.841, "beta": 92.35}, "sites": [["K", "2a", 0, 0, 0], ["Ir", "2c", 0, 0, 0.5], ["V", "4i", 0.3628, 0, 0.7022], ["O", "4i", 0.2143, 0, 0.5529], ["O", "4i", 0.3072, 0, 0.9001], ["O", "8j", 0.0279, 0.2382, 0.3262]]}}, "notes_on_the_results": {"notes": ["Another state ties with parallel spins, which are shown by convention.", "Through its 6 O, Ir shares corners with 6 V. Through its 4 O, V shares corners with 3 Ir. That count leaves out K.", "The magnetic order is undecided, since the lowest states are too close to rank with confidence."]}, "run_times": {"relaxation_and_ground_state": ["The learned potential PET-OMat, first guess at the structure, which DFT may not use (12 atoms): 14 s on 4 vCPUs (AMD EPYC).", "Our DFT code, r²SCAN single point, 7 runs (12 atoms): from 11 s (100 k-points, light settings) to 37 s (100 k-points, spin-polarised, light settings) on 4 vCPUs (Intel Xeon), summing to 2.7 min.", "Our DFT code, r²SCAN single point, 13 runs (spin-polarised): from 6 s (12 atoms, 128 k-points, light settings) to 1.9 min (24 atoms, 240 k-points) on 16 vCPUs, summing to 6.2 min.", "Our DFT code, r²SCAN relaxation, 2 runs (spin-polarised): 25 s (12 atoms, 196 k-points, 8 steps) and 2.2 min (24 atoms, 112 k-points, 9 steps) on 16 vCPUs (Intel Xeon).", "Our DFT code, r²SCAN single point with band energies, 3 runs (12 atoms, 480 k-points, spin-polarised): from 27 s (bands at 44 k-points) to 57 s (bands at 356 k-points) on 16 vCPUs (Intel Xeon), summing to 1.9 min.", "Our DFT code, r²SCAN single point with density of states (12 atoms, 108 k-points, 864-point k-mesh for the density of states, spin-polarised): 6 s on 16 vCPUs (AMD EPYC).", "Our DFT code, r²SCAN+SOC single point with density of states (12 atoms, 108 k-points, 864-point k-mesh for the density of states): 24 s on 16 vCPUs (AMD EPYC).", "Together these used 3.2 vCPU-hours."]}}